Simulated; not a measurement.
{"formula": "Ba4ZnTiTa2O12", "space_group": "P4/mmm", "property": "electronic permittivity and Born charges", "method": {"name": "HSE06 perturbation theory, with the ions held, on the structure from r²SCAN", "program": "dft", "known_error": "In our tests of HSE06 on 19 crystals without moments, the electronic permittivity was typically 2% from the measured one, and at worst 35% too low."}, "notes": ["The indices and the reflectance, at normal incidence, hold well below the gap and above the vibrations, and the polarisability is by Clausius and Mossotti's relation.", "Tensors have x along a and y in the plane of a and b, and a Born tensor is that of the atom at its site's listed position, with a row for each direction of the field. An element's sites are numbered in the structure's order.", "The values leave out spin–orbit coupling.", "The remaining notes are on the crystal's structure and ground state.", "The gap in r²SCAN is typically 20 to 30% too narrow, by our tests."], "caution": "Some of these results are doubtful; see the notes after them.", "values": {"electronic_permittivity": 4.61, "refractive_index": 2.15, "principal_refractive_indices": [2.146, 2.146, 2.146], "birefringence": 0.0, "reflectance_below_the_gap": 0.133, "electronic_polarisability_Å3_per_formula_unit": 35.0, "electronic_permittivity_tensor": [[4.61, 0, 0], [0, 4.61, 0], [0, 0, 4.61]], "born_charges_e": [{"site": "Ba", "mean": 2.78, "tensor": [[3.0, 0, 0], [0, 2.52, 0], [0, 0, 2.8]]}, {"site": "Zn", "mean": 2.96, "tensor": [[2.95, 0, 0], [0, 2.95, 0], [0, 0, 2.98]]}, {"site": "Ti", "mean": 6.72, "tensor": [[6.75, 0, 0], [0, 6.75, 0], [0, 0, 6.66]]}, {"site": "Ta1", "mean": 7.24, "tensor": [[7.71, 0, 0], [0, 7.71, 0], [0, 0, 6.32]]}, {"site": "Ta2", "mean": 6.66, "tensor": [[6.3, 0, 0], [0, 6.3, 0], [0, 0, 7.39]]}, {"site": "O1", "mean": -2.74, "tensor": [[-2.16, 0, 0], [0, -2.16, 0], [0, 0, -3.9]]}, {"site": "O2", "mean": -3.02, "tensor": [[-1.85, 0, 0], [0, -1.85, 0], [0, 0, -5.35]]}, {"site": "O3", "mean": -2.72, "tensor": [[-2.93, -0.9, 0], [-0.9, -2.93, 0], [0, 0, -2.29]]}, {"site": "O4", "mean": -3.08, "tensor": [[-3.75, -1.79, 0], [-1.79, -3.75, 0], [0, 0, -1.73]]}]}, "structure": {"cell": {"a": 5.744, "c": 8.15}, "sites": [["Ba", "4i", 0, 0.5, 0.2412], ["Zn", "1a", 0, 0, 0], ["Ti", "1d", 0.5, 0.5, 0.5], ["Ta", "1b", 0, 0, 0.5], ["Ta", "1c", 0.5, 0.5, 0], ["O", "2g", 0, 0, 0.2627], ["O", "2h", 0.5, 0.5, 0.2555], ["O", "4j", 0.2591, 0.2591, 0], ["O", "4k", 0.2522, 0.2522, 0.5]], "relaxed_in": "r²SCAN", "starting_structure": "a calculated one from the Materials Project"}, "ground_state": {"method": "r²SCAN", "program": "dft", "energy_above_hull_meV_per_atom": 18, "magnetic_order": "none"}, "notes_on_the_results": {"notes": ["The structure's stability wasn't tested in HSE06. In r²SCAN a vibration at Γ is imaginary, at 161i cm⁻¹.", "The remaining notes are on the crystal's structure and ground state.", "Another structure of this formula, one from the Materials Project in space group I4_1/amd, lies 10 meV per atom below the crystal."]}, "run_times": {"this_property": ["HSE06 single point (20 atoms, 3×3×3 k-mesh): 23 s on 16 vCPUs (Intel Xeon).", "HSE06 DFPT permittivity and Born charges with their ground state (20 atoms, 3×3×3 k-mesh, further k-points of its own for the field's response): 2.8 min on 16 vCPUs (Intel Xeon).", "Together these used 50 vCPU-minutes."]}}